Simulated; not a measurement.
{"formula": "C13H12HgN8", "space_group": "P-1", "property": "spin–orbit splittings at the band edges", "method": {"name": "r²SCAN with spin–orbit coupling", "program": "dft", "known_error": "In our tests on 11 semiconductors with no atom heavier than tellurium, r²SCAN's split-off energies were typically 5% under the measured ones (in Carrier and Wei, arXiv:cond-mat/0403409), while its gaps are usually too narrow, and its spin splittings have had only one test against measurement (Sakano et al., arXiv:1205.3005)."}, "notes": ["The bands, and so the gap, were made self-consistent with spin–orbit coupling, with no atom moved.", "The crystal has an inversion, which with time reversal keeps every level twofold, so no band's spins are split.", "Coordinates of k are in the reciprocal axes of the conventional cell.", "The remaining notes are on the crystal's structure and ground state.", "r²SCAN makes azides too stable beside N₂. So an azide can seem stable though the real one would release energy by giving off N₂."], "caution": "The crystal's structure or ground state is in some doubt; see the notes after the results.", "structure": {"cell": {"a": 6.55, "b": 10.319, "c": 11.632, "alpha": 70.42, "beta": 69.34, "gamma": 75.16}, "sites": [["Hg", "2i", 0.2124, 0.1111, 0.4834], ["C", "2i", 0.1816, 0.3984, 0.218], ["C", "2i", 0.196, 0.4765, 0.0935], ["C", "2i", 0.2026, 0.0755, 0.7664], ["C", "2i", 0.219, 0.4519, 0.303], ["C", "2i", 0.231, 0.1075, 0.8659], ["C", "2i", 0.2419, 0.2987, 0.6351], ["C", "2i", 0.2467, 0.3982, 0.5111], ["C", "2i", 0.2465, 0.6114, 0.0496], ["C", "2i", 0.2678, 0.2408, 0.847], ["C", "2i", 0.2736, 0.3378, 0.7304], ["C", "2i", 0.2584, 0.6965, 0.9157], ["C", "2i", 0.2661, 0.5884, 0.2605], ["C", "2i", 0.28, 0.6656, 0.1357], ["N", "2i", 0.1655, 0.0053, 0.3652], ["N", "2i", 0.2242, 0.048, 0.2509], ["N", "2i", 0.2084, 0.3637, 0.4255], ["N", "2i", 0.208, 0.1692, 0.6544], ["N", "2i", 0.2764, 0.0836, 0.1408], ["N", "2i", 0.2787, 0.6887, 0.5613], ["N", "2i", 0.326, 0.778, 0.5822], ["N", "2i", 0.3754, 0.8686, 0.6039], ["H", "2i", 0.0973, 0.7592, 0.9104], ["H", "2i", 0.1403, 0.2943, 0.2513], ["H", "2i", 0.1691, 0.4319, 0.0288], ["H", "2i", 0.1795, 0.9726, 0.7737], ["H", "2i", 0.227, 0.0295, 0.956], ["H", "2i", 0.2827, 0.5002, 0.4987], ["H", "2i", 0.2917, 0.2672, 0.9234], ["H", "2i", 0.2984, 0.4439, 0.7111], ["H", "2i", 0.2897, 0.6353, 0.3247], ["H", "2i", 0.305, 0.6309, 0.851], ["H", "2i", 0.3167, 0.7711, 0.104], ["H", "2i", 0.3781, 0.7679, 0.8801]], "relaxed_in": "r²SCAN+rVV10", "starting_structure": "a measured one from the Crystallography Open Database"}, "values": {"r²SCAN_gap_without_the_coupling_eV": 1.99, "r²SCAN_gap_with_the_coupling_eV": 1.97, "valence_top_at": "near k = (−0.17, 0.42, 0.04)", "conduction_bottom_at": "near k = (0.42, 0.67, 0.67)", "valence_spin_splitting_meV": 0, "valence_spin_splitting_coefficient_α_eV_Å": 0, "conduction_spin_splitting_meV": 0, "conduction_spin_splitting_coefficient_α_eV_Å": 0}, "ground_state": {"method": "r²SCAN+rVV10", "program": "dft", "energy_above_hull_meV_per_atom": 318, "magnetic_order": "none"}, "notes_on_the_results": {"notes": ["Without the coupling, neither edge is a threefold level that lies clear of the other bands, so no split-off energy is given.", "The remaining notes are on the crystal's structure and ground state.", "Its volume ends 5% smaller than in the measured structure from which it began. The calculation leaves out thermal and zero-point expansion.", "In our tests on crystals of molecules, so narrow a gap in r²SCAN+rVV10 was typically 25 to 40% narrower than HSE06's, which may itself be too narrow."]}, "run_times": {"this_property": ["r²SCAN single point, 2 runs (68 atoms): 13 s (18 k-points) and 49 s (72 k-points) on 16 vCPUs (Intel Xeon).", "r²SCAN single point with band energies, 2 runs (68 atoms, 18 k-points): 20 s (bands at 82 k-points) and 38 s (bands at 40 k-points) on 16 vCPUs.", "r²SCAN+SOC single point with band energies (68 atoms, 18 k-points, with a search for the band edges over many further k-points): 66 s on 16 vCPUs (Intel Xeon).", "Together these used 50 vCPU-minutes."]}}